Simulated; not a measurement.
{"material": "amorphous Hf₅₄Ti₂₄Zr₂₂ oxide", "family": "amorphous high-κ oxides", "design": {"base": "Hf", "second": "Ti", "second_percent": 24, "third": "Zr", "third_percent": 22, "fourth": null, "fourth_percent": 0, "nitrogen": 0}, "nominal_atomic_percent": {"Hf": 18.0, "O": 66.67, "Ti": 8.0, "Zr": 7.33}, "method": "One cell of this glass, which learned potentials quenched from the melt and DFT then relaxed. One cell's values scatter about the glass's. Springs kept the hot anions from pairing. So fast a quench leaves more disorder than a real glass has, and the composition may really crystallise or unmix. VASP then calculated the cells in r²SCAN+rVV10 at one k-point, without spin. A cell counts as relaxed if no force is over 0.15 eV/Å. A learned potential proposes how the ions follow a strain or a field, and directions in which it slides are pinned. That can leave one cell's modulus a fifth too high. The moduli are Voigt's averages, an upper bound. Neighbours are counted within 1.32 times the cation's usual distance to its three nearest anions, and their means are over the cations. The mean bond length averages each kind of bond's median. The formation energy is from the elements' crystals and molecules, whose runs had their own cutoff and k-meshes, with no correction. The electrons' responses are plain r²SCAN's. The spectrum is of independent electrons on a finer mesh, with the empty bands raised by HSE06's shift. Tauc's line is fitted where α is 30,000 to 200,000 per cm, and no gap is given where it ends well below the cells' lowest transitions. The index is at 633 nm, from ε∞ in a finite field, with that spectrum's dispersion.", "check_against_measurements": {"summary": "Against measurements on dense films and bulk glasses of oxides and oxynitrides, this method's mean error, and its root-mean-square error in a change, were: density 1% low and 5% (45 cases); Young's modulus 18% low and 21% (29 cases); index 1% high and 3% (34 cases); dielectric constant κ 3% low and 37% (76 cases); Tauc gap 13% low and 23% (31 cases, and 1 with no value). Over amorphous materials of all sorts, they were 1% high and 2% for 50 bond lengths, and 1% high and 13% for 53 coordination numbers. No formation energy or thermal conductivity was compared.", "properties": {"density": {"bar": "met", "least_change_taken_as_resolved": "12%"}, "Young's modulus": {"bar": "missed, with an error in a change of 21% (23% among films), against a bar of 11% and 64% for predicting no change", "least_change_taken_as_resolved": "26%"}, "refractive index": {"bar": "missed, with an error in a change of 4.1% among films, against a bar of 3.5% and 19% for predicting no change", "least_change_taken_as_resolved": "7%"}, "dielectric constant κ": {"bar": "missed, with an error in a change of 37% (45% among films), against a bar of 15% and 90% for predicting no change", "least_change_taken_as_resolved": "57%"}, "Tauc gap": {"bar": "missed, with an error in a change of 23%, against a bar of 9% and 39% for predicting no change", "least_change_taken_as_resolved": "26%"}, "mean bond length": {"bar": "missed, with an error in a change of 2.7% among films, against a bar of 2% and 22% for predicting no change", "least_change_taken_as_resolved": "4%"}, "mean coordination number": {"bar": "missed, with an error in a change of 13% (15% among films), against a bar of 10% and 69% for predicting no change", "least_change_taken_as_resolved": "17%"}}}, "atoms_in_the_cell": {"Hf": 18, "O": 66, "Ti": 8, "Zr": 7}, "density_g_per_cm3": 7.464, "youngs_modulus_gpa": 156.708, "mean_coordination": 6.364, "mean_bond_length_angstrom": 2.091, "formation_energy_ev_per_atom": -3.613, "static_dielectric_constant": 25.266, "refractive_index": 2.203, "tauc_gap_ev": 4.2, "bulk_modulus_gpa": 129.147, "shear_modulus_gpa": 60.376, "electronic_dielectric_constant": 4.669, "hse06_gap_between_levels_at_gamma_ev": 4.186, "failures": [], "structure_from_the_learned_potential": {"cubic_cell_side_angstrom": 10.57, "positions_angstrom": {"Hf": [[7.362, 10.057, 7.132], [0.092, 0.808, 6.508], [7.817, 6.025, 10.042], [3.365, 0.957, 4.095], [0.472, 2.358, 9.422], [3.533, 8.738, 2.127], [5.575, 7.065, 7.776], [8.926, 10.368, 9.768], [0.564, 5.218, 0.373], [8.157, 2.334, 4.882], [6.026, 0.494, 1.904], [2.611, 8.842, 6.946], [0.733, 0.063, 1.674], [8.66, 2.052, 1.691], [0.385, 3.426, 3.22], [3.164, 4.106, 8.792], [4.648, 9.666, 9.704], [3.489, 5.816, 2.773]], "O": [[2.01, 1.263, 5.891], [9.926, 4.128, 9.506], [4.09, 5.567, 7.736], [4.352, 2.138, 5.507], [3.46, 9.825, 5.356], [10.423, 8.824, 2.767], [4.402, 3.494, 10.316], [2.285, 7.425, 3.338], [7.446, 0.862, 8.693], [3.597, 10.499, 8.019], [10.224, 3.626, 1.362], [6.047, 10.5, 5.791], [1.842, 1.361, 0.602], [2.131, 2.394, 3.238], [4.813, 7.46, 3.24], [2.199, 4.26, 6.753], [3.677, 6.924, 1.011], [4.209, 7.583, 6.178], [8.075, 7.913, 0.735], [6.06, 6.69, 9.635], [4.428, 1.729, 2.363], [1.656, 7.091, 6.101], [10.528, 5.447, 7.394], [6.834, 7.95, 6.249], [10.084, 6.309, 2.378], [9.535, 7.306, 5.512], [1.284, 8.189, 8.583], [0.68, 9.436, 6.387], [10.245, 1.311, 2.762], [8.633, 3.503, 3.22], [5.453, 9.108, 1.079], [9.793, 6.589, 10.125], [6.09, 9.084, 8.444], [3.804, 8.002, 8.674], [2.098, 5.787, 9.473], [7.403, 4.087, 9.163], [10.5, 0.556, 8.489], [7.137, 2.686, 6.688], [7.421, 1.222, 3.265], [1.99, 4.634, 2.03], [7.034, 5.933, 3.667], [8.891, 8.992, 8.166], [4.776, 10.102, 3.279], [4.769, 2.84, 7.882], [6.183, 5.327, 6.49], [1.169, 7.262, 0.784], [2.254, 10.192, 2.851], [8.76, 0.553, 5.923], [9.769, 1.439, 0.09], [2.924, 9.318, 0.252], [8.288, 6.196, 7.907], [6.819, 2.787, 1.094], [6.393, 3.461, 4.408], [0.652, 5.027, 4.494], [2.28, 2.259, 8.343], [7.793, 0.241, 0.872], [7.236, 5.457, 1.295], [10.348, 2.555, 5.046], [4.88, 4.43, 2.288], [8.81, 4.42, 5.906], [5.237, 0.883, 10.454], [10.26, 2.841, 7.471], [1.807, 3.645, 10.305], [10.38, 9.452, 0.287], [7.081, 8.709, 3.545], [3.764, 5.176, 4.698]], "Ti": [[6.645, 4.266, 2.608], [3.098, 5.879, 6.153], [2.432, 7.492, 10.03], [9.919, 7.823, 1.198], [8.858, 4.315, 7.889], [0.433, 4.179, 6.169], [3.414, 1.513, 7.098], [5.673, 3.507, 6.104]], "Zr": [[6.113, 2.53, 9.582], [0.383, 7.242, 3.978], [10.264, 7.554, 7.506], [6.64, 7.485, 2.166], [3.07, 2.828, 1.324], [7.78, 6.179, 5.499], [5.388, 8.872, 4.883]]}}, "structure_relaxed_by_dft": {"cubic_cell_side_angstrom": 10.558, "positions_angstrom": {"Hf": [[7.329, 10.098, 7.098], [0.086, 0.814, 6.538], [7.809, 6.062, 9.975], [3.319, 0.921, 4.083], [0.54, 2.309, 9.532], [3.42, 8.662, 2.099], [5.542, 7.085, 7.74], [8.903, 10.323, 9.76], [0.617, 5.207, 0.435], [8.164, 2.375, 4.894], [6.083, 0.293, 2.06], [2.588, 8.836, 6.95], [0.667, 0.07, 1.685], [8.641, 2.06, 1.691], [0.402, 3.41, 3.213], [3.188, 4.107, 8.813], [4.614, 9.704, 9.697], [3.556, 5.766, 2.771]], "O": [[1.993, 1.273, 5.895], [10.022, 4.099, 9.534], [4.048, 5.6, 7.742], [4.325, 2.151, 5.473], [3.443, 9.823, 5.393], [10.365, 8.764, 2.776], [4.443, 3.508, 10.324], [2.288, 7.357, 3.351], [7.446, 0.871, 8.701], [3.54, 10.503, 8.015], [10.265, 3.553, 1.344], [6.017, 10.473, 5.722], [1.84, 1.34, 0.616], [2.135, 2.355, 3.217], [4.819, 7.424, 3.223], [2.228, 4.226, 6.756], [3.681, 6.862, 1.024], [4.168, 7.58, 6.167], [8.079, 7.967, 0.641], [6.048, 6.738, 9.6], [4.483, 1.65, 2.407], [1.629, 7.092, 6.091], [10.558, 5.427, 7.385], [6.813, 7.92, 6.156], [10.156, 6.221, 2.325], [9.493, 7.232, 5.481], [1.243, 8.172, 8.571], [0.652, 9.428, 6.401], [10.202, 1.319, 2.814], [8.65, 3.553, 3.202], [5.382, 9.042, 1.01], [9.804, 6.542, 10.165], [6.021, 9.124, 8.368], [3.774, 8.011, 8.655], [2.079, 5.772, 9.474], [7.462, 4.106, 9.108], [10.486, 0.547, 8.525], [6.987, 2.514, 6.584], [7.382, 1.316, 3.282], [2.022, 4.599, 2.076], [7.107, 6.111, 3.61], [8.841, 8.996, 8.119], [4.588, 9.996, 3.259], [4.76, 2.856, 7.885], [6.173, 5.322, 6.569], [1.21, 7.296, 0.804], [2.16, 10.148, 2.87], [8.753, 0.587, 5.923], [9.79, 1.355, 0.163], [2.893, 9.304, 0.228], [8.349, 6.233, 7.908], [6.913, 2.95, 1.039], [6.468, 3.667, 4.429], [0.659, 5.0, 4.524], [2.291, 2.258, 8.368], [7.757, 0.266, 0.884], [7.203, 5.556, 1.26], [10.352, 2.559, 5.058], [4.925, 4.375, 2.303], [8.78, 4.322, 5.983], [5.248, 0.893, 10.48], [10.295, 2.814, 7.512], [1.886, 3.633, 10.353], [10.371, 9.414, 0.285], [6.907, 9.058, 3.229], [3.802, 5.154, 4.725]], "Ti": [[6.727, 4.324, 2.574], [3.071, 5.869, 6.149], [2.382, 7.505, 9.949], [9.923, 7.799, 1.173], [8.987, 4.315, 7.949], [0.471, 4.12, 6.173], [3.403, 1.532, 7.094], [5.615, 3.494, 6.068]], "Zr": [[6.143, 2.532, 9.622], [0.379, 7.175, 3.963], [10.211, 7.542, 7.445], [6.574, 7.549, 2.029], [3.154, 2.778, 1.351], [7.733, 6.08, 5.499], [5.321, 8.849, 4.852]]}}, "run_times": ["melt and quench on the learned potential PET-MAD-S 1.6 (with VASP's single points, to correct its pressure), 6 runs (99 to 102 atoms): 8,014 to 10,184 s each on 4 vCPUs (AMD EPYC).", "r²SCAN+rVV10 relaxation in VASP, 6 runs (99 to 102 atoms): 538 to 1,526 s each on 16 vCPUs (AMD EPYC, Intel Xeon).", "r²SCAN response to a field in VASP, 4 runs (99 to 102 atoms): 1,146 to 3,592 s each on 16 vCPUs (AMD EPYC, Intel Xeon).", "r²SCAN+rVV10 force constants in VASP, 4 runs (99 to 102 atoms): 641 to 1,491 s each on 16 vCPUs (AMD EPYC, Intel Xeon).", "r²SCAN+rVV10 elastic constants in VASP, 5 runs (99 to 102 atoms): 1,304 to 2,618 s each on 16 vCPUs (AMD EPYC, Intel Xeon).", "HSE06 levels in VASP, 4 runs (99 to 102 atoms): 174 to 319 s each on 16 vCPUs (AMD EPYC, Intel Xeon).", "r²SCAN optical spectrum in VASP, 4 runs (99 to 102 atoms): 544 to 1,036 s each on 16 vCPUs (AMD EPYC, Intel Xeon).", "r²SCAN+rVV10 elastic constants in VASP, with no result: 1,615 s on 16 vCPUs (AMD EPYC)."]}